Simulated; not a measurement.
{"formula": "Hg2ZnSe3", "space_group": "Cc", "property": "vacancy", "of": {"defect": "Hg vacancy", "charge": 0}, "method": {"name": "r²SCAN+rVV10 supercell, relaxed in a fixed cell", "program": "dft", "known_error": "In 25 pure metals the vacancy's energy was 0.3 eV from the measured one on average and up to 1.1 eV off; no alloy or metallic compound was checked, and of magnetic compounds only two oxides, whose O vacancies were 0.3 and 0.9 eV too high."}, "notes": ["An element's sites are numbered in the order in which the structure lists them.", "The values leave out spin–orbit coupling."], "caution": "The crystal's structure or ground state is in some doubt; see the notes after the results.", "values": {"formation_energy_with_its_atom_put_in_its_element_eV": null, "element_as": null, "change_of_net_moment_muB": null}, "structure": {"cell": {"a": 7.29, "b": 12.711, "c": 7.276, "beta": 109.05}, "sites": [["Hg", "4a", 0, 0.0847, 0], ["Hg", "4a", 0.0058, 0.2569, 0.5009], ["Zn", "4a", 0.0007, 0.4203, -0.0008], ["Se", "4a", 0.1147, 0.4287, 0.3566], ["Se", "4a", 0.1213, 0.2623, 0.8863], ["Se", "4a", 0.1468, 0.0852, 0.3861]], "relaxed_in": "r²SCAN+rVV10", "starting_structure": "a calculated one from the Alexandria database"}, "ground_state": {"method": "r²SCAN+rVV10", "program": "dft", "energy_above_hull_meV_per_atom": 23, "magnetic_order": "none"}, "notes_on_the_results": {"notes": ["Its energy isn't settled. It seems to shift the Fermi level of so small a supercell, which can make its energy far too high. In a supercell of 48 atoms that repeats every 11.1 Å, the calculation gave 2.09 eV for the vacancy on Hg1, against solid Hg (space group R-3m). A lone vacancy's energy in this crystal may be very different, so nothing here counts as a value. A learned potential (PET-OMat) gave DFT its first guess.", "The remaining notes are on the crystal's structure and ground state.", "The ground state's bands, in r²SCAN+rVV10, touch or overlap only slightly, and that functional can close a real gap."]}, "run_times": {"this_property": ["The learned potential PET-OMat, relaxations of a supercell with a vacancy (47 atoms, 2 defect positions): 37 s on 16 vCPUs (Intel Xeon).", "r²SCAN+rVV10 relaxation in a fixed cell, 5 runs (16 k-points): from 84 s (47 atoms, 4 steps) to 2.8 min (48 atoms, 5 steps) on 16 vCPUs (Intel Xeon), summing to 9.9 min.", "r²SCAN+rVV10 single point, 2 runs (12 atoms): 18 s (64 k-points) and 2.0 min (480 k-points) on 4 vCPUs.", "r²SCAN+rVV10 single point, 4 runs (47 atoms): from 59 s (16 k-points) to 7.2 min (120 k-points) on 16 vCPUs (Intel Xeon), summing to 15 min.", "Together these used 7.0 vCPU-hours.", "Its runs, timed or not, include those on the perfect crystal, but not any shared ones behind its element's energy."]}}